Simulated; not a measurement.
{"formula": "HgCdS2", "space_group": "Pmn2_1", "property": "spin–orbit splittings at the band edges", "method": {"name": "r²SCAN with spin–orbit coupling", "program": "dft", "known_error": "In our tests on 11 semiconductors with no atom heavier than tellurium, r²SCAN's split-off energies were typically 5% under the measured ones (in Carrier and Wei, arXiv:cond-mat/0403409), while its gaps are usually too narrow, and its spin splittings have had only one test against measurement (Sakano et al., arXiv:1205.3005)."}, "notes": ["The bands, and so the gap, were made self-consistent with spin–orbit coupling, with no atom moved.", "The remaining notes are on the crystal's structure and ground state.", "Without spin–orbit coupling, a narrow gap in r²SCAN+rVV10 of a compound of Sb, Te, Hg or Tl can be too wide as well as too narrow."], "caution": "Some of these results are doubtful; see the notes after them.", "structure": {"cell": {"a": 4.162, "b": 7.181, "c": 6.779}, "sites": [["Hg", "2a", 0, 0.0849, 0], ["Cd", "2a", 0, 0.4175, 0.4984], ["S", "2a", 0, 0.0847, 0.6223], ["S", "2a", 0, 0.4205, 0.1244]], "relaxed_in": "r²SCAN+rVV10", "starting_structure": "a calculated one from the Alexandria database"}, "values": {"r²SCAN_gap_without_the_coupling_eV": 0.66, "r²SCAN_gap_with_the_coupling_eV": 0.65, "valence_top_at": "Γ", "conduction_bottom_at": "Γ", "valence_spin_splitting_meV": 2, "valence_spin_splitting_coefficient_α_eV_Å": 0.28, "conduction_spin_splitting_meV": 0, "conduction_spin_splitting_coefficient_α_eV_Å": 0.11}, "ground_state": {"method": "r²SCAN+rVV10", "program": "dft", "energy_above_hull_meV_per_atom": 25, "magnetic_order": "none"}, "notes_on_the_results": {"notes": ["r²SCAN's gap with the coupling, 0.65 eV, is well under HSE06's with spin–orbit coupling, 1.23, which can make the spin splittings many times too large.", "Without the coupling, the valence edge at Γ has three levels within 116 meV. With it, the second pair of levels there lies 51 meV lower than the first, and the third 125 meV lower. The closest fit to one threefold level has a split-off energy of 37 meV. That doesn't count as a value, since unrelated levels can fit so small an energy by chance.", "Without the coupling, the conduction edge isn't a threefold level that lies clear of the other bands, so it gets no split-off energy.", "Spins at the valence edge: the band's two branches lie 2.2 meV apart. The edge lies 0.004 Å⁻¹ from Γ, where time reversal makes them meet, and under 1 meV higher than the band there. Near Γ they part by 2αk, with a linear coefficient α of 0.28 eV Å along [1 0 0], 0.06 along [0 1 0], and next to nothing at right angles to both. The spins keep mostly to one axis, along [0 1 0]. Their component along it makes up 96% of their squared length, with each direction of k weighted by its splitting squared.", "Spins at the conduction edge: the band's two branches lie within 1 meV of each other. Near Γ they part by 2αk, with a linear coefficient α of 0.11 eV Å along [0 1 0] and next to nothing across it. The spins keep mostly to one axis, along [1 0 0]. Their component along it makes up 98% of their squared length, with each direction of k weighted by its splitting squared."]}, "run_times": {"this_property": ["r²SCAN single point, 2 runs (8 atoms): 4 s (54 k-points) and 11 s (180 k-points) on 4 vCPUs (AMD EPYC).", "r²SCAN single point with band energies (8 atoms, 128 k-points, bands at 142 k-points): 10 s on 16 vCPUs (AMD EPYC).", "r²SCAN single point with band energies (8 atoms, 128 k-points, bands at 4 k-points): 16 s on 4 vCPUs (Intel Xeon).", "r²SCAN+SOC single point with band energies (8 atoms, 72 k-points, with a search for the band edges): 72 s on 16 vCPUs (AMD EPYC).", "Together these used 24 vCPU-minutes."]}}